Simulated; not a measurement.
{"formula": "NiMnSc2O6", "space_group": "P2_1/c", "property": "Bader charges", "method": {"name": "r²SCAN+U (U = 2.4 eV on Ni and 1.7 eV on Mn), with Bader's analysis of the density", "program": "our DFT code", "known_error": "In our tests on over 100 crystals, our DFT code's and VASP's mean charges of an element differed by 0.01 e in the median, and by about 0.3 e at most, in perchlorates, where our DFT code's match a calculation with all the electrons."}, "notes": ["A Bader charge is not an oxidation state: in a salt it's usually smaller, and in an alloy it also counts how the atoms share the space.", "Our own script averages the atoms' charges, and gives any maximum of the density on a bond between two like atoms of a non-metal or metalloid to those atoms.", "The remaining notes are on the crystal's structure and ground state.", "In our tests on oxides, the gap in r²SCAN with a U missed measured ones by 0.5 eV on average, and was about as often too wide as too narrow.", "r²SCAN+U can choose the wrong magnetic order, or give one to a crystal that really has none."], "values": {"mean_charges_e": {"Ni": 1.33, "Mn": 1.99, "Sc": 2.11, "O": -1.26}, "mean_basin_volumes_Å3": {"Ni": 8.2, "Mn": 6.5, "Sc": 8.4, "O": 11.2}}, "structure": {"cell": {"a": 4.997, "b": 5.346, "c": 8.85, "beta": 123.5}, "sites": [["Ni", "2a", 0, 0, 0], ["Mn", "2d", 0.5, 0, 0.5], ["Sc", "4e", 0.2183, 0.0748, 0.7457], ["O", "4e", 0.1305, 0.1825, 0.436], ["O", "4e", 0.2485, 0.7024, 0.424], ["O", "4e", 0.3997, 0.0597, 0.2608]], "relaxed_in": "r²SCAN+U (U = 2.4 eV on Ni and 1.7 eV on Mn)", "starting_structure": "a calculated one from the Materials Project"}, "ground_state": {"method": "r²SCAN+U", "program": "our DFT code", "energy_above_hull_meV_per_atom": 22, "magnetic_order": "ferromagnetic"}, "run_times": {"this_property": ["Our DFT code, r²SCAN+U single point with Bader charges (20 atoms, 192 k-points, spin-polarised): 22 s on 16 vCPUs (AMD EPYC)."]}}